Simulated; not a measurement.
{"formula": "Pt2CuAl", "space_group": "P4/mmm", "property": "electron–phonon coupling and superconductivity", "method": {"name": "Harmonic phonons and their coupling to the electrons by linear response in PBEsol, with spin–orbit coupling, and then the isotropic Eliashberg equations, with an assumed μ* of 0.13, the conventional value (arXiv:cond-mat/9604124), which we take at the phonons' root mean square energy", "program": "dft", "known_error": "In our tests on 11 heavy superconductors it gave 0.4 to 3.4 times the measured transition temperatures, and typically 0.8 times."}, "notes": ["The mesh of phonons stands for a supercell 12 Å wide. The electrons' smearing of 0.4 eV, with which the phonons were calculated, can hide a weak charge-density wave. For the sums over the Fermi surface, the phonons and their coupling were interpolated onto a much denser mesh.", "A transition temperature of zero means that none was found down to 0.1 K.", "It's in PBEsol since we don't run r²SCAN's linear response with spin–orbit coupling.", "The remaining notes are on the crystal's structure and ground state.", "A real form can lie above another if it is made at high pressure or temperature. DFT can also misrank two forms, as r²SCAN puts rutile above anatase, and hcp Co above bcc."], "caution": "Some of these results are doubtful; see the notes after them.", "structure": {"cell": {"a": 3.966, "c": 3.497}, "sites": [["Pt", "2e", 0, 0.5, 0.5], ["Cu", "1a", 0, 0, 0], ["Al", "1c", 0.5, 0.5, 0]], "relaxed_in": "r²SCAN", "starting_structure": "a calculated one from the Materials Project"}, "values": {"electron_phonon_coupling_lambda": 0.17, "lambda_by_the_element_that_moves": {"Pt": 0.12, "Cu": 0.02, "Al": 0.02}, "three_lowest_branches_share_of_lambda_percent": 61, "most_strongly_coupled_share_of_the_zone_that_gives_half_of_lambda_percent": 24, "superconducting_temperature_K": 0.0, "superconducting_temperature_at_other_mu_star_K": {"0.10": 0, "0.16": 0}, "superconducting_temperature_anisotropic_K": 0.0, "sommerfeld_coefficient_with_phonon_enhancement_mJ_per_K2_per_mol_of_formula_units": 2.1, "states_of_both_spins_at_fermi_level_per_eV_per_atom": 0.19, "plasma_energy_eV": 3.9, "root_mean_square_fermi_speed_1e6_m_per_s": 0.64, "coupling_weighted_logarithmic_mean_phonon_energy_meV": 12, "coupling_weighted_root_mean_square_phonon_energy_meV": 17, "lambda_times_mean_square_phonon_energy_meV2": 47, "phonon_energy_below_which_half_of_lambda_lies_meV": 10, "highest_phonon_energy_meV": 43}, "ground_state": {"method": "r²SCAN", "program": "dft", "energy_above_hull_meV_per_atom": 12, "magnetic_order": "none"}, "notes_on_the_results": {"notes": ["The values aren't for the structure given, but for the one to which it relaxes again in PBEsol without spin–orbit coupling, where its volume is 1.0% smaller.", "With an eighth of the points on the mesh for the Fermi surface, λ comes out within 1%. The full mesh's density of states is within 3% of the converged one. The phonons' own mesh wasn't refined. At q = (0.5, 0, 0), q = (0.5, 0, 0.5), q = (0.5, 0.5, 0) and q = (0.5, 0.5, 0.5) in the reciprocal axes of the cell that is given, where a distortion would double the primitive cell, the phonons are merely interpolated, so an instability there could be missed.", "The remaining notes are on the crystal's structure and ground state.", "The crystal lies 12 meV per atom above another structure of this formula, one from Alexandria in space group I4/mmm."]}, "run_times": {"this_property": ["PBEsol single point (4 atoms, 160 k-points): 4 s on 4 vCPUs (AMD EPYC).", "PBEsol relaxation, 2 runs (4 atoms, 5 steps): 11 s (686 k-points) and 18 s (3,744 k-points) on 4 vCPUs (AMD EPYC).", "PBEsol+SOC DFPT electron–phonon coupling with its ground state, Boltzmann resistivity and Eliashberg equations (4 atoms, 972 k-points, 36-point q-mesh, 18,432-point fine k- and q-mesh): 8.7 min on 60 vCPUs (Intel Xeon).", "Together these used 8.7 vCPU-hours."]}}